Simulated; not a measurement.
{"title": "Cl* + H* → HCl(g), with one atom from each of two neighbouring top atoms that aren't dimerised (GeH–Cl and GeH–H) on otherwise H-covered Ge(001)-2×1", "sort": "recombinative desorption", "process": "epitaxy on Ge from the vapour, or its doping, pretreatment or contamination", "equation": "Cl* + H* → HCl(g)", "surface": "H-covered Ge(001)-2×1: rows of dimers, of which one in eight is opened into two units like those of the dihydride. Each dangling bond bears H, except at the reacting site. The site is two neighbouring top atoms that aren't dimerised (Ge and Ge), of which the first bears Cl and the second H. Each also has an outer H. In this step one atom leaves each of the two, so that they can dimerise. Both can instead leave one of them, which for H₂ on Si has a far lower barrier, so this needn't be the face's own. In the equation, * marks a group on the surface.", "series": [{"series": "recombinative desorption, as the crystal changes (reaction: Cl* + H* → HCl(g); face: (001)-2×1; cover of the other sites: H; site: two neighbouring top atoms that aren't dimerised)", "what_changes": "the crystal", "here": "Ge, with one atom from each of two neighbouring top atoms that aren't dimerised (GeH–Cl and GeH–H)"}, {"series": "recombinative desorption, as the site changes (reaction: Cl* + H* → HCl(g); crystal: Ge; face: (001)-2×1; cover of the other sites: H)", "what_changes": "the site", "here": "with one atom from each of two neighbouring top atoms that aren't dimerised (GeH–Cl and GeH–H)"}, {"series": "recombinative desorption, as the reaction changes (crystal: Ge; face: (001)-2×1; cover of the other sites: H; site: two neighbouring top atoms that aren't dimerised)", "what_changes": "the reaction", "here": "Cl* + H* → HCl(g), with one atom from each of two neighbouring top atoms that aren't dimerised (GeH–Cl and GeH–H)"}, {"series": "recombinative desorption, as the site's atoms change (reaction: Cl* + H* → HCl(g); crystal: Ge; face: (001)-2×1; cover of the other sites: H; site: two neighbouring top atoms that aren't dimerised)", "what_changes": "the site's atoms", "here": "with one atom from each of two neighbouring top atoms that aren't dimerised (GeH–Cl and GeH–H)"}, {"series": "recombinative desorption, as the strain changes (reaction: Cl* + H* → HCl(g); crystal: Ge; face: (001)-2×1; cover of the other sites: H; with one atom from each of two neighbouring top atoms that aren't dimerised (GeH–Cl and GeH–H))", "what_changes": "the strain", "here": "none"}, {"series": "recombinative desorption, as the top layers change (reaction: Cl* + H* → HCl(g); crystal: Ge; face: (001)-2×1; cover of the other sites: H; site: two neighbouring top atoms that aren't dimerised)", "what_changes": "the top layers", "here": "the crystal's own, with one atom from each of two neighbouring top atoms that aren't dimerised (GeH–Cl and GeH–H)"}], "method": {"slab": "The slab has 7 atomic layers, and was built at the bulk's r²SCAN+rVV10 lattice constants. Its lowest two layers are held, as is the underside's ending of H. The top's reconstruction and cover were chosen, and weren't tested against others. For this record DFT relaxed all but the 64 held atoms of the slab's 162 (Ge₁₁₂H₄₉Cl), in a periodic cell of 16.00 by 16.00 Å at 90° (2.56 nm²) that is 25 Å high.", "dft": "Plane-wave PAW DFT in our DFT code, with a cutoff of 510 eV (around which the plane waves fade out), the single k-point (0.25, 0.25), Gaussian smearing of 0.02 eV and a dipole correction. Each gas is one molecule in a box, at the same cutoff. Structures were converged on r²SCAN+rVV10's own forces, to 0.03 eV/Å unless a doubt says otherwise, by our optimiser, in which a learned potential only chooses the next point. Each energy is then a single point with a search for lower electronic states, magnetic ones included. The values in HSE06-D3(BJ), rev-vdW-DF2 and RPBE are such single points on r²SCAN+rVV10's structures, and not those methods' own minima or saddles. RPBE has no dispersion term, so can put a state that dispersion binds, as it does a large adsorbed molecule, far too high.", "search": "Paths were searched with the potential PET-MAD (PET-MAD-S 1.6, learned from r²SCAN without spin), with D3(BJ) added. From 1 choice of reacting atoms it relaxed 95 poses with the bonds half made, tried to climb from 1 of them to saddles, and drove the bonds from 10 other starts, and found 11 paths, repeats included. One of the lowest paths was then tried in DFT. Each saddle has a negative curvature in DFT, and was followed down on both sides. A lower path, or another reaction altogether, may exist.", "clusters": "A value “on a cluster” is the slab's in HSE06-D3(BJ), plus the named method's less HSE06-D3(BJ)'s on H15ClGe9, which is cut from each structure around the reacting atoms, with H on its 12 cut bonds. A gas is its own cluster. Those runs are our DFT code's, all-electron and scalar-relativistic, with the functionals in x2c-TZVPPall with added diffuse functions, and with no counterpoise correction. Whatever the cluster leaves out, such as most of a molecule's binding by dispersion, stays the hybrid's. As a test of the cut, the change from r²SCAN+rVV10 to HSE06-D3(BJ) in the barrier differs by 0.02 eV between cluster and slab, or 1% of that value.", "zero_point_terms": "They are harmonic, from the vibrations of 10 atoms at and around the reacting bonds, with all the others held. Each is for r²SCAN+rVV10's own states, and needn't suit a method whose value is between others."}, "known_errors": ["This sort of step missed our check against measurements. Against 6 measured barriers to the desorption of H₂ from Si, Ge and diamond, and of HCl and HBr from Ge, with zero-point terms added and the lowest of our mechanisms for each, r²SCAN+rVV10 was off by 0.33 eV on average (15% of their mean size), and too high in 4. On the same structures the error was 0.34 eV (15%) in HSE06-D3(BJ), 0.43 eV (19%) in rev-vdW-DF2, 0.49 eV (21%) in RPBE. Of 8 differences over 0.3 eV between those cases, r²SCAN+rVV10 had the right sign in 8, and was off by 0.63 eV (39%) on average. Most of the references rest on desorption peaks with an assumed prefactor, and are uncertain by about 15%. The largest misses, on diamond, are each for one mechanism. ", "In 94 random steps of this kind, a second search with two to four times the tries found a path more than 0.1 eV lower, or one with no barrier, in 6, where barriers averaged 1.0 eV. Six slower ones hadn't ended, and neither search can find a mechanism that wasn't among its routes.", "On our structures, mostly of non-metals, VASP's single points repeated 133 of r²SCAN+rVV10's barriers to 0.008 eV on average (1% of their mean size), and 159 reaction energies to 0.012 eV (1%). A finer k-mesh moved such values by under 0.01 eV on average (under 1%), and by 0.17 eV at most.", "Energies are electronic ones, extrapolated to no smearing, with no zero-point, thermal or entropy terms and no spin–orbit coupling. They hold for this slab and coverage, and the slab's size wasn't varied for this case."], "reacting_bonds": {"site_and_mechanism": "the two groups join and leave", "bonds_to_form": ["Cl162–H161"], "bonds_to_break": ["Ge12–H161"], "pairs_that_the_search_drew_together": ["Ge11–Ge12"], "bonds_free_to_break_or_stay": ["Ge11–Cl162"]}, "outcome": "One saddle was found on the path.", "values": [{"quantity": "barrier"}, {"quantity": "reverse barrier"}, {"quantity": "reaction energy", "definition": "The energy of the products apart less that of the surface before the step. It's negative where the step releases energy. The surface after was relaxed from this path's end, and may not be in its lowest form.", "eV": {"r²SCAN+rVV10": 0.57, "HSE06-D3(BJ)": 0.58, "rev-vdW-DF2": 0.5, "RPBE": 0.13, "ωB97M-V on a cluster": 0.6}, "agreement": "The slab's 3 methods with dispersion agree on the sign, and span 0.08 eV, or 14% of r²SCAN+rVV10's value. RPBE, without dispersion, has the same sign as r²SCAN+rVV10.", "zero_point_term_to_add_eV": {"r²SCAN+rVV10": -0.06}}, {"quantity": "reaction energy before anything leaves", "definition": "The energy of the path's end less that of the surface before the step.", "eV": {"r²SCAN+rVV10": 0.41, "HSE06-D3(BJ)": 0.39, "rev-vdW-DF2": 0.35, "RPBE": 0.19, "ωB97M-V on a cluster": 0.45}, "agreement": "The slab's 3 methods with dispersion agree on the sign, and span 0.06 eV, or 15% of r²SCAN+rVV10's value. RPBE, without dispersion, has the same sign as r²SCAN+rVV10.", "zero_point_term_to_add_eV": {"r²SCAN+rVV10": -0.03}}, {"quantity": "desorption energy of what leaves", "definition": "The energy of the products apart less that of the path's end. It includes the surface's relaxation afterwards, and no barrier to it was searched for.", "eV": {"r²SCAN+rVV10": 0.16, "HSE06-D3(BJ)": 0.19, "rev-vdW-DF2": 0.14, "RPBE": -0.07, "ωB97M-V on a cluster": 0.15}, "agreement": "The slab's 3 methods with dispersion agree on the sign, and span 0.05 eV, or 31% of r²SCAN+rVV10's value. RPBE, without dispersion, has the opposite sign to r²SCAN+rVV10.", "zero_point_term_to_add_eV": {"r²SCAN+rVV10": -0.03}}], "states": {"about": "All of these are r²SCAN+rVV10's, unless a key names another method. An atom's number is its place in the cell, and a bonded neighbour is any atom within about 1.3 times the sum of the covalent radii, which at a saddle can be a mere contact. Energies count from the surface before the step, with any arriving gas far away. An imaginary wavenumber is from DFT's curvature along a direction that the optimiser's model gave, so its size is a lower limit. Stiff vibrations are the harmonic ones above 1300 cm⁻¹, of the atoms around the reacting bonds alone. Bader's charges are left out where their basins were doubtful, and on a slab with covalent bonds between like atoms, where their signs can mislead. Löwdin's are on another scale, and are too positive by the electrons that their orbitals miss, as their mean shows. A slab's gap and edges are those of the whole thin slab at its k-points, surface states and underside included, so they aren't the material's own. Those points omit Γ, so they can overstate even the slab's gap, and serve only to compare states. Where a molecule has no bound empty level, its LUMO is a state of its box. The dipole is the whole cell's, and is positive where its positive end is on top.", "in_order": [{"state": "the surface before the step", "is": "a minimum", "energy_eV": 0.0, "lengths_Å": {"Cl162–H161": 2.7, "Ge12–H161": 1.53, "Ge11–Ge12": 4.46, "Ge11–Cl162": 2.19}, "stiff_vibrations_per_cm": [2037, 2065, 2137], "bonded_neighbours_Å": {"Ge11": "H145 1.54, Cl162 2.19, Ge23 2.44, Ge27 2.44", "Ge12": "H161 1.53, H146 1.54, Ge28 2.43, Ge24 2.43", "H161": "Ge12 1.53", "Cl162": "Ge11 2.19"}, "loewdin_charges_e": {"Ge11": 0.38, "Ge12": 0.17, "H161": -0.01, "Cl162": -0.27, "mean of all atoms": 0.03}, "gap_eV": {"r²SCAN+rVV10": 1.82, "HSE06-D3(BJ)": 2.22}, "band_edges_from_the_vacuum_eV": {"r²SCAN+rVV10": {"highest_filled": -5.26, "lowest_empty": -3.44}, "HSE06-D3(BJ)": {"highest_filled": -5.44, "lowest_empty": -3.22}}, "dipole_e_Å": -0.01}, {"state": "the path's start", "is": "a minimum", "energy_eV": 0.0, "lengths_Å": {"Cl162–H161": 2.7, "Ge12–H161": 1.53, "Ge11–Ge12": 4.45, "Ge11–Cl162": 2.19}}, {"state": "the saddle", "is": "a saddle", "energy_eV": 1.94, "lengths_Å": {"Cl162–H161": 1.46, "Ge12–H161": 1.94, "Ge11–Ge12": 3.36, "Ge11–Cl162": 2.85}, "angles_deg": {"Ge12–H161–Cl162": 171, "Ge11–Cl162–H161": 60}, "imaginary_wavenumber_per_cm": 421, "stiff_vibrations_per_cm": [1980, 2020], "bonded_neighbours_Å": {"Ge11": "H145 1.55, Ge27 2.43, Ge23 2.44", "Ge12": "H146 1.55, H161 1.94, Ge24 2.44, Ge28 2.45", "H161": "Cl162 1.46, Ge12 1.94", "Cl162": "H161 1.46"}, "loewdin_charges_e": {"Ge11": 0.32, "Ge12": -0.06, "H161": 0.15, "Cl162": -0.26, "mean of all atoms": 0.03}, "gap_eV": {"r²SCAN+rVV10": 1.12, "HSE06-D3(BJ)": 1.52}, "dipole_e_Å": -0.07}, {"state": "the path's end", "is": "a minimum", "energy_eV": 0.41, "lengths_Å": {"Cl162–H161": 1.29, "Ge12–H161": 2.9, "Ge11–Ge12": 2.5, "Ge11–Cl162": 4.09}, "stiff_vibrations_per_cm": [1966, 2063, 2804], "bonded_neighbours_Å": {"Ge11": "H145 1.54, Ge23 2.45, Ge27 2.45, Ge12 2.50", "Ge12": "H146 1.55, Ge24 2.45, Ge28 2.45, Ge11 2.50", "H161": "Cl162 1.29", "Cl162": "H161 1.29"}, "loewdin_charges_e": {"Ge11": 0.09, "Ge12": 0.08, "H161": 0.26, "Cl162": -0.19, "mean of all atoms": 0.03}, "gap_eV": {"r²SCAN+rVV10": 1.78, "HSE06-D3(BJ)": 2.17}, "dipole_e_Å": 0.05}, {"state": "the surface after the step", "is": "a minimum", "lengths_Å": {"Ge11–Ge12": 2.5}, "stiff_vibrations_per_cm": [2048, 2055], "bonded_neighbours_Å": {"Ge11": "H145 1.54, Ge23 2.45, Ge27 2.45, Ge12 2.50", "Ge12": "H146 1.54, Ge24 2.45, Ge28 2.45, Ge11 2.50"}, "loewdin_charges_e": {"Ge11": 0.1, "Ge12": 0.1, "mean of all atoms": 0.03}, "gap_eV": {"r²SCAN+rVV10": 1.78, "HSE06-D3(BJ)": 2.17}, "band_edges_from_the_vacuum_eV": {"r²SCAN+rVV10": {"highest_filled": -5.12, "lowest_empty": -3.34}, "HSE06-D3(BJ)": {"highest_filled": -5.29, "lowest_empty": -3.12}}, "dipole_e_Å": 0.2}, {"state": "the leaving gas", "is": "a molecule of HCl", "lengths_Å": {"Cl162–H161": 1.28}, "stiff_vibrations_per_cm": [2972], "bonded_neighbours_Å": {"H161": "Cl162 1.28", "Cl162": "H161 1.28"}, "loewdin_charges_e": {"H161": 0.28, "Cl162": -0.19, "mean of all atoms": 0.05}, "homo_lumo_gap_eV": {"r²SCAN+rVV10": 7.77, "HSE06-D3(BJ)": 8.29}}]}, "structures": {"about": "Positions in Å of the reacting groups and the atoms that hold them, with the vacuum along +z. The slab is periodic in its plane, so two bonded atoms may be printed a cell apart. The minima and saddles are r²SCAN+rVV10's.", "the path's start": "Ge11 7.67 8.00 15.36; Ge12 12.12 8.00 15.45; Ge23 8.07 5.96 14.08; Ge24 11.95 6.00 14.08; Ge27 8.07 10.04 14.08; Ge28 11.95 10.00 14.08; H145 6.16 8.00 15.66; H146 13.52 8.00 16.07; H161 11.10 8.00 16.59; Cl162 8.52 8.00 17.37", "the saddle": "Ge11 8.06 8.02 15.30; Ge12 11.41 7.98 15.49; Ge23 8.13 5.93 14.04; Ge24 11.90 6.03 14.10; Ge27 8.10 10.08 14.03; Ge28 11.90 9.95 14.12; H145 6.84 7.95 16.25; H146 12.52 7.96 16.57; H161 10.01 8.41 16.76; Cl162 9.10 8.89 17.80", "the path's end": "Ge11 8.74 8.00 15.33; Ge12 11.24 7.99 15.30; Ge23 8.12 6.00 14.07; Ge24 11.89 5.98 14.06; Ge27 8.12 10.01 14.08; Ge28 11.88 10.01 14.07; H145 8.23 7.99 16.77; H146 11.77 7.99 16.76; H161 10.81 9.07 17.95; Cl162 10.13 9.91 18.66"}, "run_times": ["relaxations with the learned potential PET-MAD and D3(BJ) (162 atoms): 30 s on 8 vCPUs (Intel Xeon).", "search for the step's paths with the learned potential PET-MAD and D3(BJ) (162 atoms): 2,073 s on 16 vCPUs (AMD EPYC).", "r²SCAN+rVV10 relaxation in our DFT code, with the learned potential PET-MAD choosing the steps, 2 runs (160 to 162 atoms): 108 to 227 s each on 16 vCPUs (AMD EPYC, Intel Xeon).", "r²SCAN+rVV10 single point in our DFT code, with a search for lower electronic states, 6 runs (160 to 162 atoms): 287 to 1,003 s each on 16 vCPUs (AMD EPYC).", "r²SCAN+rVV10 search for saddles and their ends in our DFT code, with the learned potential PET-MAD choosing the steps (162 atoms): 3,899 s on 16 vCPUs (AMD EPYC).", "r²SCAN+rVV10 relaxation of a molecule in our DFT code, with the learned potential PET-MAD choosing the steps (2 atoms): 22 s on 8 vCPUs (AMD EPYC).", "r²SCAN+rVV10 single point of a molecule in our DFT code, with a search for lower electronic states (2 atoms): 24 s on 8 vCPUs (AMD EPYC).", "rev-vdW-DF2 single point of a molecule in our DFT code, with a search for lower electronic states (2 atoms): 19 s on 8 vCPUs (AMD EPYC).", "RPBE single point of a molecule in our DFT code, with a search for lower electronic states (2 atoms): 9 s on 8 vCPUs (AMD EPYC).", "HSE06-D3(BJ) single point of a molecule in our DFT code, with a search for lower electronic states (2 atoms): 18 s on 8 vCPUs (AMD EPYC).", "rev-vdW-DF2 single point in our DFT code, with a search for lower electronic states (162 atoms): 184 s on 16 vCPUs (AMD EPYC).", "RPBE single point in our DFT code, with a search for lower electronic states (162 atoms): 183 s on 16 vCPUs (AMD EPYC).", "HSE06-D3(BJ) single point in our DFT code, with a search for lower electronic states (162 atoms): 39 s on one H200.", "rev-vdW-DF2 single points on 3 structures in our DFT code, with a search for lower electronic states (162 atoms): 628 s on 16 vCPUs (Intel Xeon).", "RPBE single points on 3 structures in our DFT code, with a search for lower electronic states (162 atoms): 1,263 s on 16 vCPUs (Intel Xeon).", "HSE06-D3(BJ) single points on 3 structures in our DFT code, with a search for lower electronic states (162 atoms): 106 s on one H200.", "r²SCAN+rVV10 force constants by finite differences in our DFT code, 4 runs (160 to 162 atoms): 1,625 to 2,349 s each on 16 vCPUs (AMD EPYC).", "r²SCAN+rVV10 force constants by finite differences in our DFT code (2 atoms): 28 s on 8 vCPUs (AMD EPYC).", "single points of a molecule or a capped cluster in HSE06-D3(BJ), ωB97M-V, r²SCAN+rVV10, in a triple-zeta basis, in our DFT code, 3 runs (25 atoms): 48 to 54 s each on 16 vCPUs (AMD EPYC).", "single points of a molecule or a capped cluster in HSE06-D3(BJ), ωB97M-V, r²SCAN+rVV10, in a triple-zeta basis, in our DFT code, 2 runs (2 to 23 atoms): 6 to 67 s each on 8 vCPUs (AMD EPYC)."]}